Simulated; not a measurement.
{"material": "LaSi on CdSe(0001)", "family": "semiconductors under one contact", "design": {"semiconductor": "CdSe", "face": "(0001)", "contact": "LaSi"}, "name": "LaSi on CdSe(0001)", "semiconductor": "CdSe", "semiconductor_face": "(0001)", "contact": "LaSi", "contact_structure": "FeB type", "contact_space_group": "Pnma", "spin": "none, so any magnetic order is left out", "terminating_element": null, "segregated_element": null, "method": "Periodic cells of alternating semiconductor and contact, each with two interfaces and its own orientation of the contact, which takes the strain. The learned potential PET-MAD chose each cell's endings and arrangement. Our DFT code then relaxed all but the semiconductor's middle in r²SCAN (PAW, 480 eV). A barrier joins r²SCAN's Fermi level to the bulk's HSE06 band edges through the electrostatic potential in that middle, with spin–orbit coupling in the valence edge. It is the named face's, and the interface energy is the mean of that face's and the opposite one's. The interface energy is against the bulk semiconductor and the strained contact, whose strain energy is the learned potential's, at the chemical potentials given, which are in the middle of any range that is left free, and against the pure element for any added atoms. That with no reservoir has each cell at the potentials that favour it least, of those that the two crystals allow. A relaxation has settled once its forces are under 0.12 eV/Å and the next step promises under 0.03 eV, or once they are under 0.35 eV/Å and two steps have gained under 0.03 eV.", "check_against_measurements": {"summary": "The calculated electron barriers were compared with 84 published values, for cleanly laid metals and a few silicides on 16 semiconductors, and their difference between two semiconductors under one contact was 0.42 eV off (root mean square), or 0.38 eV without two partly finished cases. Diamond, SiC, GaN and ZnO were then set aside, as their barriers had been 0.6 to 1.2 eV off in separate checks of changing the contact, and on the other eleven it was 0.30 eV off, against 0.58 eV for predicting none, with barriers that were 0.16 eV too low on average, and nearly 0.4 eV on ZnS, ZnTe and CdTe. The difference between two contacts on one III–V crystal was worse than predicting none, and so was that between two nitrides or other such compounds on Si or Ge. On Ge, counting a later comparison, six of the seven contacts that were calculated under 0.35 eV measure 0.49 to 0.60. The ordered alloys, InAs, GaSb, AlSb, AlP, BP, BAs, BeTe, CdSe, the polar faces of CdS, compound contacts on any of these but Si and Ge, hole barriers, interface energies and the effect of changing the face are unchecked.", "properties": {"electron barrier": {"bar": "missed, with an error in a change of 0.42 eV, against a bar of 0.40 and 1.50 for predicting no change, once two partly finished cases are counted", "least_change_taken_as_resolved": "0.45 eV"}}, "failed": {"a barrier's change between two contacts on one III–V crystal": "an error in a change of 0.22 eV, against a bar of 0.40 and 0.17 for predicting no change", "a barrier's change between two nitrides or other such compounds on Si or Ge": "an error in a change of 0.36 eV, against a bar of 0.40 and 0.26 for predicting no change"}}, "notes": ["on this polar face the barrier is rough, as the potential's slope in the semiconductor's middle is followed in a straight line to the face", "every interface is clean and at 0 K; the search lets the outer 3 to 4 Å of each crystal mix, which for a reactive metal can take up most or all of the contact, as that may be only 11 Å thick", "the search is short and can miss the lowest arrangement, and the barriers have no image lowering or band bending", "the k-mesh is shifted to leave out the zone's centre, so states at a band's very edge aren't sampled; a negative barrier means that the Fermi level lies in the band, and its size is rough", "VASP supplied the band edges' small steps from the k-mesh to the true extrema, and the spin–orbit shift", "the search could add or remove outer atoms, so the element that meets the contact needn't be the one that usually ends this face"], "caution": "Some of these results are doubtful; see the notes after them.", "electron_barrier_eV": -0.27, "hole_barrier_eV": 1.69, "hse06_band_gap_eV": 1.41, "interface_energy_J_per_m2": -1.87, "interface_energy_with_no_reservoir_J_per_m2": -0.92, "values_are": "means over the cells", "cells_without_a_result": 0, "barrier_standard_error_eV": 0.14, "barrier_standard_error_is": "from the 0.14 eV by which such a contact's cells usually scatter", "chemical_potentials_against_the_elements_eV": {"Cd": -0.76, "Se": -0.76, "La": -0.8, "Si": -0.8}, "cells": [{"contact_face": "(001)", "contact_strains_percent": [2.3, -6.2], "area_angstrom2": 65.4, "formula": "Cd28La25Se35Si22", "electron_barrier_eV": -0.27, "hole_barrier_eV": 1.69, "interface_energy_J_per_m2": -1.87, "rough_electron_barrier_at_the_opposite_face_eV": -0.54, "k_mesh": [4, 4, 1], "largest_force_eV_per_angstrom": 0.054, "relaxation_settled": true, "thickest_mixed_layer_angstrom": 4.1, "contact_atoms": 47, "contact_atoms_over_3.6_angstrom_from_the_semiconductors": 33, "structure_from_the_learned_potential": {"lattice_angstrom": [[0.0, 7.528, 0.0], [-8.692, 0.0, 0.0], [1.541, -2.578, 46.451]], "species": ["La", "La", "Si", "Si", "Si", "Si", "La", "La", "Se", "Se", "La", "La", "Se", "Se", "Cd", "Se", "Cd", "Cd", "Cd", "La", "Se", "Se", "Se", "Se", "Cd", "Cd", "Cd", "Cd", "Se", "Se", "Se", "Se", "Cd", "Cd", "Cd", "Cd", "Se", "Se", "Se", "Se", "Cd", "Cd", "Cd", "Cd", "Se", "Se", "Se", "Se", "Cd", "Cd", "Cd", "Cd", "Se", "Se", "Se", "Se", "Cd", "Cd", "Cd", "Cd", "Se", "Se", "Se", "Se", "Cd", "Cd", "Cd", "Cd", "Se", "Se", "Se", "Se", "La", "La", "La", "La", "Se", "Se", "Si", "Si", "Si", "Si", "Si", "La", "La", "Si", "Si", "Si", "La", "La", "La", "La", "Si", "Si", "Si", "Si", "La", "La", "La", "La", "Si", "Si", "Si", "Si", "La", "La", "La", "La", "Si", "Si"], "cartesian_positions_angstrom": [[-6.161, 1.96, -18.416], [-6.198, 5.719, -18.352], [-3.828, 0.054, -18.412], [-3.671, 3.844, -18.244], [-3.167, 1.838, -16.982], [-3.139, 5.814, -16.961], [-0.735, 3.867, -16.676], [-0.883, 0.234, -15.398], [-7.166, 2.089, -15.677], [-7.279, 5.735, -15.567], [-5.006, 0.11, -15.012], [-4.624, 3.85, -14.949], [-1.841, 2.87, -14.067], [-2.663, 6.529, -13.236], [-0.488, 4.836, -12.707], [-5.076, 2.064, -12.564], [-7.79, 7.823, -12.48], [-5.233, 6.39, -11.838], [-6.846, 3.972, -11.701], [-2.304, 1.424, -11.493], [-4.265, 7.518, -9.384], [-2.181, 3.731, -9.505], [-0.08, 0.055, -9.508], [-6.541, 3.788, -9.083], [-6.59, 6.364, -8.39], [-8.756, 2.496, -8.364], [-2.129, 6.21, -8.38], [-4.315, 2.542, -8.373], [-6.519, 6.273, -5.757], [-8.692, 2.509, -5.757], [-2.173, 6.273, -5.757], [-4.346, 2.509, -5.757], [-4.346, 0.0, -4.877], [-6.519, 3.764, -4.877], [0.0, 0.0, -4.877], [-2.173, 3.764, -4.877], [-4.346, 0.0, -2.212], [-6.519, 3.764, -2.212], [0.0, 0.0, -2.212], [-2.173, 3.764, -2.212], [-6.519, 6.273, -1.332], [-8.692, 2.509, -1.332], [-2.173, 6.273, -1.332], [-4.346, 2.509, -1.332], [-6.519, 6.273, 1.332], [-8.692, 2.509, 1.332], [-2.173, 6.273, 1.332], [-4.346, 2.509, 1.332], [-4.346, 0.0, 2.212], [-6.519, 3.764, 2.212], [0.0, 0.0, 2.212], [-2.173, 3.764, 2.212], [-4.346, 0.0, 4.877], [-6.519, 3.764, 4.877], [0.0, 0.0, 4.877], [-2.173, 3.764, 4.877], [-6.519, 6.273, 5.757], [-8.692, 2.509, 5.757], [-2.173, 6.273, 5.757], [-4.346, 2.509, 5.757], [-6.465, 6.306, 8.428], [-8.744, 2.639, 8.426], [-2.192, 6.192, 8.448], [-4.356, 2.368, 8.453], [-8.708, 0.064, 8.952], [-2.312, 3.703, 9.409], [-6.462, 3.77, 9.147], [-4.284, 7.425, 9.502], [-0.121, 0.324, 11.593], [-2.544, 3.682, 12.134], [-6.205, 3.956, 11.849], [-4.138, 7.32, 12.189], [-0.063, 5.076, 12.595], [-6.501, 1.295, 13.083], [-2.008, 1.236, 13.863], [-4.414, 4.993, 14.16], [-8.341, 3.055, 14.732], [0.354, 6.908, 14.853], [-4.562, 1.266, 15.71], [-2.935, 6.912, 16.256], [-5.233, 6.733, 16.806], [-2.928, 3.21, 16.193], [-5.212, 3.292, 16.864], [-7.709, 4.98, 17.074], [-7.524, 1.273, 17.061], [-1.337, 3.03, 17.886], [-6.04, 6.87, 19.058], [-5.955, 3.156, 19.117], [-3.526, 1.217, 18.72], [-3.458, 5.038, 18.695], [-0.264, 6.916, 20.416], [-0.241, 3.132, 20.472], [-6.476, 1.236, 20.428], [-6.503, 5.028, 20.466], [-2.13, 1.246, 22.035], [-2.13, 5.03, 22.012], [-4.593, 6.9, 22.001], [-4.592, 3.134, 22.006], [-7.765, 1.248, 23.437], [-7.747, 5.024, 23.434], [-1.554, 6.895, 23.431], [-1.561, 3.14, 23.445], [-5.9, 6.929, 25.052], [-5.896, 3.108, 25.055], [-3.381, 1.256, 25.073], [-3.415, 5.016, 25.035], [-0.256, 6.866, 26.595], [-0.259, 3.172, 26.578], [-6.519, 1.26, 26.517], [-6.45, 5.017, 26.393]]}, "structure_relaxed_in_r2scan": {"lattice_angstrom": [[0.0, 7.528, 0.0], [-8.692, 0.0, 0.0], [1.484, -2.596, 46.468]], "species": ["La", "La", "Si", "Si", "Si", "Si", "La", "La", "Se", "Se", "La", "La", "Se", "Se", "Cd", "Se", "Cd", "Cd", "Cd", "La", "Se", "Se", "Se", "Se", "Cd", "Cd", "Cd", "Cd", "Se", "Se", "Se", "Se", "Cd", "Cd", "Cd", "Cd", "Se", "Se", "Se", "Se", "Cd", "Cd", "Cd", "Cd", "Se", "Se", "Se", "Se", "Cd", "Cd", "Cd", "Cd", "Se", "Se", "Se", "Se", "Cd", "Cd", "Cd", "Cd", "Se", "Se", "Se", "Se", "Cd", "Cd", "Cd", "Cd", "Se", "Se", "Se", "Se", "La", "La", "La", "La", "Se", "Se", "Si", "Si", "Si", "Si", "Si", "La", "La", "Si", "Si", "Si", "La", "La", "La", "La", "Si", "Si", "Si", "Si", "La", "La", "La", "La", "Si", "Si", "Si", "Si", "La", "La", "La", "La", "Si", "Si"], "cartesian_positions_angstrom": [[-6.146, 1.967, -18.401], [-6.182, 5.737, -18.32], [-3.791, 0.059, -18.463], [-3.645, 3.865, -18.26], [-3.18, 1.841, -16.996], [-3.132, 5.84, -16.94], [-0.713, 3.854, -16.721], [-0.884, 0.191, -15.453], [-7.171, 2.043, -15.673], [-7.244, 5.709, -15.514], [-4.964, 0.12, -15.039], [-4.613, 3.839, -14.998], [-1.833, 2.848, -14.08], [-2.761, 6.48, -13.219], [-0.538, 4.839, -12.68], [-5.067, 2.065, -12.521], [-7.808, 7.605, -12.531], [-5.203, 6.469, -11.771], [-6.79, 4.102, -11.781], [-2.298, 1.412, -11.551], [-4.268, 7.536, -9.329], [-2.188, 3.735, -9.509], [-0.087, 0.054, -9.474], [-6.556, 3.799, -9.105], [-6.592, 6.364, -8.42], [-8.766, 2.509, -8.396], [-2.126, 6.206, -8.407], [-4.329, 2.574, -8.406], [-6.519, 6.273, -5.757], [-8.692, 2.509, -5.757], [-2.173, 6.273, -5.757], [-4.346, 2.509, -5.757], [-4.346, 0.0, -4.877], [-6.519, 3.764, -4.877], [0.0, 0.0, -4.877], [-2.173, 3.764, -4.877], [-4.346, 0.0, -2.212], [-6.519, 3.764, -2.212], [0.0, 0.0, -2.212], [-2.173, 3.764, -2.212], [-6.519, 6.273, -1.332], [-8.692, 2.509, -1.332], [-2.173, 6.273, -1.332], [-4.346, 2.509, -1.332], [-6.519, 6.273, 1.332], [-8.692, 2.509, 1.332], [-2.173, 6.273, 1.332], [-4.346, 2.509, 1.332], [-4.346, 0.0, 2.212], [-6.519, 3.764, 2.212], [0.0, 0.0, 2.212], [-2.173, 3.764, 2.212], [-4.346, 0.0, 4.877], [-6.519, 3.764, 4.877], [0.0, 0.0, 4.877], [-2.173, 3.764, 4.877], [-6.519, 6.273, 5.757], [-8.692, 2.509, 5.757], [-2.173, 6.273, 5.757], [-4.346, 2.509, 5.757], [-6.455, 6.308, 8.409], [-8.733, 2.633, 8.399], [-2.191, 6.18, 8.424], [-4.347, 2.36, 8.428], [-8.706, 0.054, 9.005], [-2.303, 3.686, 9.436], [-6.45, 3.765, 9.179], [-4.269, 7.418, 9.535], [-0.138, 0.351, 11.6], [-2.536, 3.64, 12.114], [-6.21, 3.967, 11.83], [-4.096, 7.322, 12.192], [-0.073, 5.09, 12.624], [-6.481, 1.289, 13.099], [-2.0, 1.253, 13.951], [-4.365, 4.987, 14.174], [-8.286, 3.077, 14.707], [0.416, 6.924, 14.833], [-4.548, 1.255, 15.711], [-2.903, 6.865, 16.314], [-5.226, 6.715, 16.817], [-2.873, 3.276, 16.203], [-5.199, 3.295, 16.914], [-7.678, 4.975, 17.076], [-7.466, 1.296, 17.073], [-1.311, 3.061, 17.895], [-6.037, 6.866, 19.07], [-5.951, 3.166, 19.163], [-3.581, 1.257, 18.727], [-3.483, 5.011, 18.776], [-0.38, 6.922, 20.218], [-0.237, 3.121, 20.482], [-6.529, 1.226, 20.426], [-6.56, 5.049, 20.501], [-2.136, 1.23, 22.02], [-2.133, 5.038, 22.007], [-4.617, 6.912, 22.043], [-4.602, 3.122, 22.057], [-7.778, 1.234, 23.391], [-7.76, 5.027, 23.403], [-1.551, 6.894, 23.452], [-1.554, 3.132, 23.46], [-5.907, 6.924, 25.033], [-5.911, 3.107, 25.02], [-3.387, 1.259, 25.122], [-3.448, 5.006, 25.058], [-0.27, 6.866, 26.56], [-0.253, 3.16, 26.558], [-6.508, 1.258, 26.512], [-6.474, 5.004, 26.385]]}}], "notes_on_the_results": {"notes": ["in cell 1 the two interfaces together are rich in the semiconductor's anions, as the search could choose among a face's endings and add atoms; a real contact with fewer to draw on could have another barrier", "at electron barriers under 0.16 eV the Fermi level is inside r²SCAN's own conduction band, whose electrons may hold the barrier up", "in its cell the two crystals have mixed, so the interface isn't abrupt: the barrier there is that of the mixed layer found, and not of the contact's own crystal and face, and the interface energy includes the heat of that reaction, as far as this thin cell and short search let it go", "the search could add or remove atoms at the chemical potentials given, as if from a reservoir, and the interface energy includes what that gained; had the two crystals been their only source, with pure elements left over, the same cells would give −0.92 J/m², or less if those elements reacted in turn", "the calculated gap is 0.2 to 0.4 eV narrower than the measured one"]}, "run_times": ["structure search with the learned potential PET-MAD, 2 runs (110 to 118 atoms): 431 to 778 s each on 16 vCPUs (AMD EPYC).", "r²SCAN relaxation in our DFT code (110 atoms): 265 s on 16 vCPUs (Intel Xeon).", "r²SCAN single point in our DFT code (110 atoms): 1,050 s on 16 vCPUs (AMD EPYC)."]}